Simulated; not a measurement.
{"formula": "Na3TlCl6", "space_group": "C2", "property": "spin–orbit splittings at the band edges", "method": {"name": "r²SCAN with spin–orbit coupling", "program": "dft", "known_error": "In our tests on 11 semiconductors with no atom heavier than tellurium, r²SCAN's split-off energies were typically 5% under the measured ones (in Carrier and Wei, arXiv:cond-mat/0403409), while its gaps are usually too narrow, and its spin splittings have had only one test against measurement (Sakano et al., arXiv:1205.3005)."}, "notes": ["The bands, and so the gap, were made self-consistent with spin–orbit coupling, with no atom moved.", "Coordinates of k are in the reciprocal axes of the conventional cell.", "The remaining notes are on the crystal's structure and ground state.", "The gap of a halide in r²SCAN+rVV10 is typically 25 to 35% too narrow, by our tests."], "structure": {"cell": {"a": 6.836, "b": 11.711, "c": 6.74, "beta": 109.97}, "sites": [["Na", "2a", 0, 0, 0], ["Na", "2a", 0, 0.3305, 0], ["Na", "2b", 0, 0.4932, 0.5], ["Tl", "2a", 0, 0.6681, 0], ["Cl", "4c", 0.2337, 0.509, 0.2387], ["Cl", "4c", 0.2315, 0.6647, 0.7653], ["Cl", "4c", 0.2403, 0.8275, 0.2346]], "relaxed_in": "r²SCAN+rVV10", "starting_structure": "a calculated one, made by putting other elements into a structure from the Materials Project or the Crystallography Open Database and relaxing it with the learned potential PET-OMat"}, "values": {"r²SCAN_gap_without_the_coupling_eV": 2.92, "r²SCAN_gap_with_the_coupling_eV": 2.93, "valence_top_at": "zone-boundary point k = (0, 1, 0)", "conduction_bottom_at": "Γ", "valence_spin_splitting_meV": 0, "valence_spin_splitting_coefficient_α_eV_Å": "under 0.05", "conduction_spin_splitting_meV": 0, "conduction_spin_splitting_coefficient_α_eV_Å": "under 0.05"}, "ground_state": {"method": "r²SCAN+rVV10", "program": "dft", "energy_above_hull_meV_per_atom": 4, "magnetic_order": "none"}, "notes_on_the_results": {"notes": ["Without the coupling, neither edge is a threefold level that lies clear of the other bands, so no split-off energy is given.", "Spins at the valence edge: the band's two branches lie within 1 meV of each other. Near the zone-boundary point k = (0, 1, 0) they have no splitting that is linear in k, or one with a coefficient under 0.05 eV Å. The fit gives about 0.019, which is too small to be resolved here.", "Spins at the conduction edge: the band's two branches lie within 1 meV of each other. Near Γ they have no splitting that is linear in k, or one with a coefficient under 0.05 eV Å. The fit gives about 0.008, which is too small to be resolved here."]}, "run_times": {"this_property": ["r²SCAN single point, 2 runs (10 atoms): 14 s (36 k-points) and 33 s (180 k-points) on 4 vCPUs (Intel Xeon).", "r²SCAN single point with band energies, 2 runs (10 atoms, 36 k-points): 16 s (bands at 10 k-points) and 29 s (bands at 68 k-points) on 4 vCPUs (Intel Xeon).", "r²SCAN+SOC single point with band energies (10 atoms, 36 k-points, with a search for the band edges over many further k-points): 14 s on 16 vCPUs (AMD EPYC).", "Together these used 9.9 vCPU-minutes."]}}